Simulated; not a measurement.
{"formula": "EuRu4Sb12", "space_group": "Im-3", "property": "Mössbauer parameters", "of": {"nucleus": "121Sb"}, "method": {"name": "r²SCAN", "program": "dft", "known_error": "In our tests its isomer shifts missed 16 measured ones by 0.5 mm/s on average, and its quadrupole couplings missed 83 measured ones of various elements, three of them Sb's, by 10% in the median."}, "notes": ["The parameters are for atoms at rest. Velocities are for the γ ray of 37.13 keV. The coupling is eQVzz, for the ground level's tabulated quadrupole moment Q of −543 mb (Stone, IAEA, INDC(NDS)-0833, 2021).", "The hyperfine field rests on the calculated magnetic order, leaves out its orbital and dipolar parts, and isn't given as a value. At Sb in Pd₂MnSb it was 15% too large (Phys. Rev. C 13, OSTI 7362589).", "The isomer shift is against InSb, from the density at the nucleus by a straight line that is fitted to the measured shifts of 16 sites. In our tests that line put InSb itself at +0.47 mm/s, and not at zero. How well it ranks similar crystals hasn't been tested.", "Spin–orbit coupling is left out, which can move the gradients at and beside Eu and Sb. In our tests it moved some heavy elements' by next to nothing, and Bi's in Bi₂Se₃ by over half.", "The gradients are those of the magnetic state, whose order, uneven filling of the orbitals or slight distortion can give a site a gradient or an asymmetry that the structure's symmetry forbids.", "The remaining notes are on the crystal's structure and ground state.", "r²SCAN puts Eu's filled 4f levels too high, which narrows the gap of a compound of divalent Eu or closes it, and its volume can be 5% too small.", "r²SCAN can choose the wrong magnetic order in a metal."], "caution": "The crystal's structure or ground state is in some doubt; see the notes after the results.", "values": {"sites": {"Sb": {"isomer_shift_mm_per_s": -0.32, "quadrupole_coupling_mm_per_s": 8.09, "Vzz_1e21_V_per_m2": -18.4, "asymmetry": 0.45, "Vzz_axis": "along ⟨100⟩", "contact_hyperfine_field_T": null}}}, "structure": {"cell": {"a": 9.341}, "sites": [["Eu", "2a", 0, 0, 0], ["Ru", "8c", 0.25, 0.25, 0.25], ["Sb", "24g", 0, 0.1581, 0.3421]], "relaxed_in": "r²SCAN", "starting_structure": "a calculated one from the Materials Project"}, "ground_state": {"method": "r²SCAN", "program": "dft", "energy_above_hull_meV_per_atom": 0, "magnetic_order": "ferromagnetic", "kind_of_order_is_decided_in_this_method": false}, "notes_on_the_results": {"notes": ["At Sb the calculation gives a contact hyperfine field of +0.9 T, counted as positive along the crystal's net spin moment.", "By Löwdin's projections, Sb's valence shell holds 1.64 s and 3.24 p electrons, of which the p orbital along the axis of Vzz holds 1.17 electrons, and the two across it 1.04 each on average. These counts move charge from anions to cations, so they compare only between sites with like neighbours, and to about 0.03 electron. In our tests an imbalance of under 0.2 electron followed the gradient poorly. In a few test crystals an s electron was worth about −19 mm/s of shift, and a p electron +1.", "The remaining notes are on the crystal's structure and ground state.", "The magnetic order is undecided, since the lowest states are too close to rank with confidence."]}, "run_times": {"this_property": ["r²SCAN single point with electric field gradients, 2 runs (17 atoms, spin-polarised): 48 s (6×6×6 k-mesh) and 73 s (8×8×8 k-mesh) on 16 vCPUs (AMD EPYC).", "r²SCAN single point (17 atoms, 6×6×6 k-mesh, spin-polarised): 46 s on 16 vCPUs (AMD EPYC).", "Together these used 45 vCPU-minutes."]}}